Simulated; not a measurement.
{"formula": "Ga0.733Mn0.267Sb", "space_group": "F-43m", "property": "random alloy", "of": {"alloy": "Ga1-xMnxSb", "x": 0.267}, "method": {"name": "r²SCAN+rVV10 on a special quasirandom cell of 60 atoms, at 0 K and without the entropy of mixing", "program": "The DFT code, and icet 4.0 for the arrangement", "known_error": "We have no test on such alloys, and in our tests on eight alloys of two metals, the mixing energy missed the measured or fitted one by 17 meV per atom on average, and by 48 in Cu–Au."}, "notes": ["The cell's spins were started in the ferromagnetic order that was found for MnSb. No other start was tried, so a lower state may exist, and a real alloy's spins may be disordered. The mixing energy is taken from each end member's own lowest state, which for GaSb has no moments.", "In our tests on metals, r²SCAN made strong magnets' moments 14% too large on average, and gave moments to many that have no magnetic order, which can also shift a mixing energy.", "Without a U, r²SCAN's gap in a compound with moments on an open d shell can be several times too narrow, or missing.", "The distances are means over each shared site's 4 nearest atoms."], "values": {"mixing_energy_meV_per_atom": 14.6, "interaction_parameter_eV_per_shared_site": 0.15, "formation_energy_eV_per_atom": -0.101, "net_spin_moment_μB_per_atom": 0.53, "mean_sizes_of_spin_moments_in_atomic_spheres_μB": {"Mn": 4.06, "Sb": 0.07}, "density_g_per_cm3": 5.43, "volume_Å3_per_atom": 28.66, "volume_above_vegards_law_percent": 0.0, "mean_nearest_neighbour_distances_Å": {"Ga–Sb": 2.64, "Mn–Sb": 2.67}}, "structure": {"cell": {"a": 6.121}, "sites": [[{"Ga": 0.733, "Mn": 0.267}, "4a", 0, 0, 0], ["Sb", "4c", 0.25, 0.25, 0.25]], "relaxed_in": "r²SCAN+rVV10", "starting_structure": "one between the relaxed GaSb and MnSb, both begun in the structure of GaSb, which is a calculated one from the Materials Project"}, "ground_state": {"method": "r²SCAN+rVV10", "program": "dft", "energy_above_hull_meV_per_atom": 115}, "notes_on_the_results": {"notes": ["The cell has no gap in r²SCAN+rVV10, so HSE06 wasn't run.", "Among measured and predicted phases the hull is of GaSb (F-43m) and MnSb (P6_3/mmc), and lies 100 meV per atom below the end members in this structure, from which the mixing energy is taken.", "The mixing energy takes the end members on their usual meshes, and would be 15.6 meV per atom with them on the cell's own k-points. In our tests on small cells of metals, the k-points left errors of up to 4 meV per atom in the mixing energy.", "The structure is the supercell's average, in GaSb's symmetry, and the atoms lie up to 0.19 Å from its sites. A learned potential took the relaxation's first steps, and DFT finished it.", "The formation energy is relative to antiferromagnetic δ-Mn (lower in r²SCAN+rVV10 than its usual form), α-Ga and rhombohedral Sb."]}, "run_times": {"this_property": ["r²SCAN+rVV10 single point, 3 runs (2 atoms): from 3 s (6×6×6 k-mesh, spin-polarised) to 5 s (9×9×9 k-mesh) on 4 vCPUs, summing to 11 s.", "r²SCAN+rVV10 relaxation (2 atoms, 7×7×7 k-mesh, 4 steps): 5 s on 4 vCPUs (Intel Xeon 6975P-C).", "r²SCAN+rVV10 single point with band energies, 2 runs (2 atoms, 7×7×7 k-mesh): 3 s (bands at 9 k-points) and 4 s (bands at 83 k-points) on 4 vCPUs.", "r²SCAN+rVV10+SOC single point with band energies, 2 runs (2 atoms, 6×6×6 k-mesh): 4 s (with a search for the band edges over many further k-points) and 5 s (bands at 8 k-points) on 4 vCPUs.", "The learned potential PET-OMat, first guess at the structure, which DFT may not use (2 atoms): 7 s on 4 vCPUs (AMD EPYC).", "r²SCAN+rVV10 single point, 8 runs: from 5 s (2 atoms, 6×6×6 k-mesh, spin-polarised) to 52 s (2 atoms, 1,920 k-points, spin-polarised) on 4 vCPUs, summing to 2.3 min.", "r²SCAN+rVV10 single point, 3 runs (spin-polarised): from 8 s (8 atoms, 256 k-points, light settings) to 7.8 min (60 atoms, 4×4×4 k-mesh) on 16 vCPUs (AMD EPYC), summing to 8.1 min.", "r²SCAN+rVV10 relaxation, 2 runs (2 atoms, spin-polarised): 10 s (8×8×8 k-mesh, 5 steps) and 14 s (12×12×12 k-mesh, 4 steps) on 4 vCPUs (AMD EPYC).", "r²SCAN+rVV10 relaxation, 7 runs (spin-polarised): from 6 s (4 atoms, 432 k-points, 2 steps) to 4.8 min (60 atoms, 3×3×3 k-mesh, 5 steps) on 16 vCPUs (AMD EPYC), summing to 5.8 min.", "r²SCAN+rVV10 single point with band energies, 3 runs (2 atoms, 15×15×15 k-mesh, spin-polarised): from 13 s (bands at 25 k-points) to 16 s (bands at 132 k-points) on 4 vCPUs (Intel Xeon), summing to 42 s.", "The learned potential PET-OMat, relaxations of the shaken end members, with the choice of their supercell (60 atoms): 32 s on 4 vCPUs (AMD EPYC).", "icet and the learned potential PET-OMat, search for a special quasirandom structure, and its relaxation to start DFT from (60 atoms): 32 s on 4 vCPUs (AMD EPYC).", "Together these used 4.1 vCPU-hours.", "Of these, the runs added for a random alloy's supercell (methods run: r²SCAN+rVV10, a learned potential) used 4.0 vCPU-hours.", "A calculation may also rest on runs that weren't added for it.", "Its runs, timed or not, include those on its pure end members."]}}